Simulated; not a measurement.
{"material": "amorphous Si₇₀Zr₂₁B₉ oxynitride with 16% N", "nominal_atomic_percent": {"B": 3.2, "N": 10.31, "O": 54.11, "Si": 24.91, "Zr": 7.47}, "how_its_cells_were_made": "The learned potential PET-MAD-S 1.6 cooled 6 melts of about 103 atoms (starting temperature 4200 to 4400 K) at 110 to 120 K/ps, with its pressure corrected to DFT's, to 45% of their starting temperature, and then to 300 K in a few ps. VASP, in r²SCAN+rVV10 without spin, then relaxed each glass's atoms and volume at 0 K. Springs kept the hot anions from pairing. So fast a quench leaves more disorder than a real glass has, and the composition may really crystallise or unmix.", "cell": "Number 4 of 6. One cell's values scatter about the glass's.", "atoms_in_the_cell": {"B": 3, "N": 11, "O": 56, "Si": 26, "Zr": 8}, "structure": {"method": "A learned potential's quench, last relaxed in r²SCAN+rVV10 by our DFT code.", "cubic_cell_side_angstrom": 11.136, "positions_angstrom": {"B": [[11.02, 0.73, 0.99], [10.96, 6.52, 8.94], [8.87, 4.64, 6.59]], "N": [[8.14, 8.86, 8.21], [10.8, 11.08, 10.99], [3.32, 1.84, 3.6], [10.71, 2.18, 7.06], [9.46, 8.77, 10.62], [1.36, 3.43, 5.1], [3.01, 6.4, 2.15], [10.37, 1.31, 4.78], [1.12, 7.0, 8.56], [9.75, 4.23, 5.46], [5.71, 3.19, 2.86]], "O": [[2.08, 10.45, 3.81], [6.98, 4.75, 0.72], [5.53, 2.75, 0.12], [4.14, 2.53, 9.32], [8.02, 1.64, 6.17], [7.7, 6.64, 10.15], [0.68, 9.6, 5.58], [5.7, 1.88, 7.26], [4.94, 0.44, 2.33], [5.25, 6.43, 0.41], [2.91, 9.12, 8.44], [1.95, 3.82, 2.44], [10.71, 5.42, 9.72], [9.03, 7.34, 3.59], [5.45, 5.75, 5.57], [5.52, 5.73, 3.06], [3.35, 2.99, 6.9], [9.77, 4.21, 0.65], [10.35, 1.83, 1.39], [0.76, 6.09, 3.56], [5.87, 4.89, 8.26], [9.77, 9.74, 2.56], [0.99, 8.38, 2.29], [6.02, 8.94, 9.77], [7.24, 9.27, 3.37], [1.42, 8.73, 10.62], [6.07, 7.32, 7.53], [1.02, 5.53, 0.75], [5.8, 1.12, 4.73], [1.24, 4.32, 7.81], [0.18, 9.49, 8.38], [4.99, 8.24, 2.3], [5.04, 0.22, 10.37], [9.07, 4.24, 7.87], [3.73, 4.28, 4.46], [0.75, 0.2, 1.98], [7.88, 5.62, 6.4], [2.49, 7.9, 4.39], [9.34, 9.63, 4.99], [7.59, 11.13, 10.01], [9.84, 7.15, 8.5], [2.71, 5.63, 6.56], [6.53, 9.95, 0.95], [3.5, 4.42, 0.38], [3.39, 9.75, 5.97], [7.35, 7.47, 1.48], [9.31, 2.19, 10.04], [3.49, 0.49, 7.82], [6.34, 3.57, 5.3], [7.86, 2.42, 1.22], [3.33, 5.56, 9.13], [3.08, 1.4, 0.45], [9.52, 10.96, 7.32], [5.43, 9.85, 7.5], [0.68, 3.29, 10.39], [10.58, 7.18, 6.01]], "Si": [[2.14, 5.75, 8.09], [2.2, 9.36, 5.0], [2.57, 3.32, 3.84], [6.5, 3.29, 1.39], [6.5, 8.78, 2.03], [4.4, 1.65, 10.75], [0.05, 4.58, 11.07], [8.67, 7.82, 9.5], [4.18, 1.94, 7.76], [10.88, 2.9, 5.48], [1.46, 8.66, 9.02], [5.06, 1.68, 3.39], [2.24, 4.06, 6.42], [9.55, 1.11, 6.35], [6.5, 2.06, 5.85], [4.66, 6.66, 2.06], [6.31, 5.81, 6.94], [6.93, 6.35, 0.41], [2.42, 4.98, 1.4], [5.38, 4.6, 4.33], [9.27, 2.64, 0.48], [6.43, 8.75, 8.17], [8.8, 8.93, 3.62], [3.83, 10.07, 7.48], [6.3, 10.35, 10.55], [1.8, 7.24, 3.07]], "Zr": [[10.05, 8.86, 6.87], [11.03, 9.21, 0.72], [11.06, 10.73, 3.93], [10.21, 6.06, 4.52], [2.94, 0.42, 2.22], [10.52, 3.24, 8.74], [4.79, 4.64, 9.97], [9.43, 10.66, 9.51]]}}, "density": {"method": "The volume that VASP's r²SCAN+rVV10 gave after the learned potential's quench.", "known_error": "It was 4% from the measured density (root mean square) in 45 oxide glasses and dense films.", "g_per_cm3": 3.06}, "thermal_conductivity": {"method": "Calculated by the harmonic theory of Allen and Feldman, in r²SCAN+rVV10 without spin, by our plane-wave PAW DFT code. That relaxed the cell's atoms again at its volume, to 0.003 eV/Å, and found its force constants by perturbation theory, at 500 eV and Γ. They were interpolated to 4×4×4 wavevectors, with the long-ranged forces of the Born charges. A mode's diffusivity sums its couplings to the others by the heat flux, and we gave that sum's delta function a Gaussian's standard deviation of 1.4 meV, which is four spacings of the lower half of the modes. The modes have Bose–Einstein statistics, and the structure is frozen at every temperature. Anharmonicity, the long free paths of sound waves, any electrons' heat and a film's interfaces are left out.", "known_error": "It usually reads low, and it failed its check on films. For about 55 bulk oxide glasses at room temperature, it gave a median 0.8 of the measured value, and 0.65 to 1.1 for eight in ten. About a quarter of those were measured as diffusivities, which we multiplied by our own heat capacities. For 19 oxide and nitride films the median was 0.8 too, but that range was 0.5 to 1.6, and it predicted the changes between one laboratory's films no better than assuming none. In–Zn and In–Ga–Zn oxides read 0.45 to 0.75, and no oxide of Hf or Zr could be checked. Other temperatures are nearly unchecked, and the cold values can be much lower still, as Si₃N₄'s was at 100 K.", "at_300_k_w_per_m_k": 0.808, "along_x_y_and_z_at_300_k_w_per_m_k": [0.854, 0.776, 0.794], "by_temperature_w_per_m_k": {"100 K": 0.389, "150 K": 0.55, "200 K": 0.663, "250 K": 0.746, "300 K": 0.808, "400 K": 0.894, "500 K": 0.948, "600 K": 0.984}}, "dielectric_response": {"method": "Perturbation theory in r²SCAN+rVV10 by our DFT code, on a shifted 2×2×2 mesh, with the ions' part from the harmonic modes at Γ. One soft mode can dominate that part in a cell.", "known_error": "These weren't themselves checked against measurements. In 356 oxide cells both constants were a median 2% above those of a method in VASP, whose static constant erred by about 25% against measured oxides. That one was 1.6 to 1.8 times too high for five of nine films with much La or Zr, and only 0.4 to 0.6 of the four highest measured constants, those of Nb₂O₅, SrTa₂O₆, LaLuO₃ and a bismuth borate.", "electronic_dielectric_constant": 2.96, "static_dielectric_constant": 7.36, "mean_born_charges_e": {"B": 2.15, "N": -2.23, "O": -1.86, "Si": 3.37, "Zr": 4.34}}, "run_times": ["r²SCAN+rVV10 relaxation, perturbation theory with a field and Allen–Feldman sums in our DFT code (104 atoms): 473 s on 16 vCPUs (AMD EPYC)."]}